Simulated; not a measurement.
{"formula": "Li2InSbBr6", "space_group": "R-3", "property": "Mössbauer parameters", "of": {"nucleus": "121Sb"}, "method": {"name": "r²SCAN+rVV10", "program": "dft", "known_error": "In our tests its isomer shifts missed 16 measured ones by 0.5 mm/s on average, and its quadrupole couplings missed 83 measured ones of various elements, three of them Sb's, by 10% in the median."}, "notes": ["The parameters are for atoms at rest. Velocities are for the γ ray of 37.13 keV. The coupling is eQVzz, for the ground level's tabulated quadrupole moment Q of −543 mb (Stone, IAEA, INDC(NDS)-0833, 2021).", "The isomer shift is against InSb, from the density at the nucleus by a straight line that is fitted to the measured shifts of 16 sites. In our tests that line put InSb itself at +0.47 mm/s, and not at zero. How well it ranks similar crystals hasn't been tested.", "Spin–orbit coupling is left out, which can move the gradients at and beside In and Sb. In our tests it moved some heavy elements' by next to nothing, and Bi's in Bi₂Se₃ by over half.", "The remaining notes are on the crystal's structure and ground state.", "The gap of a halide in r²SCAN+rVV10 is typically 25 to 35% too narrow, by our tests.", "With spin–orbit coupling a gap in r²SCAN+rVV10 is usually too narrow, so it needn't be nearer the real one than the gap without."], "structure": {"cell": {"a": 6.868, "c": 23.082}, "sites": [["Li", "6c", 0, 0, 0.169], ["In", "3a", 0, 0, 0], ["Sb", "3b", 0, 0, 0.5], ["Br", "18f", -0.0048, 0.3369, 0.5679]], "relaxed_in": "r²SCAN+rVV10", "starting_structure": "a calculated one from the Alexandria database"}, "values": {"sites": {"Sb": {"isomer_shift_mm_per_s": -9.73, "quadrupole_coupling_mm_per_s": -0.58, "Vzz_1e21_V_per_m2": 1.32, "asymmetry": 0, "Vzz_axis": "along c"}}}, "ground_state": {"method": "r²SCAN+rVV10", "program": "dft", "energy_above_hull_meV_per_atom": 110, "magnetic_order": "none"}, "notes_on_the_results": {"notes": ["By Löwdin's projections, Sb's valence shell holds 1.96 s and 2.13 p electrons, of which the p orbital along the axis of Vzz holds 0.70 electrons, and the two across it 0.72 each on average. These counts move charge from anions to cations, so they compare only between sites with like neighbours, and to about 0.03 electron. In our tests an imbalance of under 0.2 electron followed the gradient poorly. In a few test crystals an s electron was worth about −19 mm/s of shift, and a p electron +1."]}, "run_times": {"this_property": ["r²SCAN+rVV10 single point with electric field gradients (10 atoms, 196 k-points): 8 s on 16 vCPUs (Intel Xeon).", "r²SCAN+rVV10 single point (10 atoms, 196 k-points): 9 s on 16 vCPUs (Intel Xeon).", "Together these used 4.5 vCPU-minutes."]}}